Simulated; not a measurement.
{"series": "The Al vacancy on Al3Ti (D022)", "what_changes": "the face", "about": "These values are gathered from the members' own records, and the series may have further members that aren't given here. A pair of members is compared in the methods that have both. The methods disagree on it if two put it in opposite orders, each by more than any stated margin, and it's otherwise too close to tell if one is within that margin. Signs are counted likewise. A percentage is null where the mean size is within the margin. Agreement between methods doesn't show that they're right.", "quantities": [{"quantity": "its migration barrier in the easiest direction, in eV", "methods_and_checks": ["Plane-wave DFT, on the structures of each member's meta-GGA, which began from a learned potential's search. PBEsol and RPBE are single points. A migration barrier is the highest saddle of the lowest route found on which the defect advances without end, over the lowest form that has the same atoms, which needn't lie on that route. The faces are bare and relaxed, and are ideal cuts unless a note says otherwise. A plane's energy here is the mean of an ideal cut's two sides, so a single face of another plane can be lower. This method missed its lab check. The main method differed from 11 measured barriers of a metal's own adatom, on faces of Al, Cu, Ir, Rh and W, by 22% on average (9 too high), and gave no value for 1 more. Our limit for passing is 20%. Vacancies, formation energies and compounds' faces are unchecked."], "members": [{"member": "(001)", "note": "Its cell has 80 sites.", "r²SCAN": 0.27, "PBEsol": 0.24, "RPBE": 0.24}, {"member": "(101)"}, {"member": "(103)"}, {"member": "(110)"}, {"member": "(112)"}]}, {"quantity": "its activation energy in the easiest direction, with its effective formation from the bulk at the exact composition, in eV", "methods_and_checks": ["Plane-wave DFT, on the structures of each member's meta-GGA, which began from a learned potential's search. PBEsol and RPBE are single points. A migration barrier is the highest saddle of the lowest route found on which the defect advances without end, over the lowest form that has the same atoms, which needn't lie on that route. The faces are bare and relaxed, and are ideal cuts unless a note says otherwise. A plane's energy here is the mean of an ideal cut's two sides, so a single face of another plane can be lower. This method missed its lab check. The main method differed from 11 measured barriers of a metal's own adatom, on faces of Al, Cu, Ir, Rh and W, by 22% on average (9 too high), and gave no value for 1 more. Our limit for passing is 20%. Vacancies, formation energies and compounds' faces are unchecked."], "members": [{"member": "(001)", "note": "Its cell has 80 sites.", "r²SCAN": 0.96, "PBEsol": 0.96, "RPBE": 0.88}, {"member": "(101)"}, {"member": "(110)"}, {"member": "(112)"}]}]}